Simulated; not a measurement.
{"formula": "Y2Ti2O5Se2", "space_group": "I4/mmm", "property": "spin–orbit splittings at the band edges", "method": {"name": "r²SCAN with spin–orbit coupling", "program": "dft", "known_error": "In our tests on 11 semiconductors with no atom heavier than tellurium, r²SCAN's split-off energies were typically 5% under the measured ones (in Carrier and Wei, arXiv:cond-mat/0403409), while its gaps are usually too narrow, and its spin splittings have had only one test against measurement (Sakano et al., arXiv:1205.3005)."}, "notes": ["The bands, and so the gap, were made self-consistent with spin–orbit coupling, with no atom moved.", "The crystal has an inversion, which with time reversal keeps every level twofold, so no band's spins are split.", "Coordinates of k are in the reciprocal axes of the conventional cell."], "values": {"r²SCAN_gap_without_the_coupling_eV": 0.56, "r²SCAN_gap_with_the_coupling_eV": 0.42, "valence_top_at": "zone-boundary point k = (0, 0, 1)", "conduction_bottom_at": "Γ", "valence_spin_splitting_meV": 0, "valence_spin_splitting_coefficient_α_eV_Å": 0, "conduction_spin_splitting_meV": 0, "conduction_spin_splitting_coefficient_α_eV_Å": 0}, "structure": {"cell": {"a": 3.797, "c": 24.133}, "sites": [["Y", "4e", 0, 0, 0.3439], ["Ti", "4e", 0, 0, 0.0745], ["O", "2a", 0, 0, 0], ["O", "8g", 0, 0.5, 0.0936], ["Se", "4e", 0, 0, 0.201]], "relaxed_in": "r²SCAN", "starting_structure": "a calculated one from the Alexandria database"}, "ground_state": {"method": "r²SCAN", "program": "dft", "energy_above_hull_meV_per_atom": 0, "magnetic_order": "none"}, "notes_on_the_results": {"notes": ["Without the coupling, the valence edge at the zone-boundary point k = (0, 0, 1) has three levels within 385 meV. With it, the second pair of levels there lies 204 meV lower than the first, and the third 609 meV lower. The closest fit to one threefold level has a split-off energy of 373 meV. That doesn't count as a value, since levels so far apart may be unrelated, and fit by chance.", "Without the coupling, the conduction edge isn't a threefold level that lies clear of the other bands, so it gets no split-off energy.", "The remaining notes are on the crystal's structure and ground state.", "At its size, the gap in r²SCAN is typically 20 to 40% too narrow, by our tests, and can be under half the real one."]}, "run_times": {"this_property": ["r²SCAN+SOC single point with band energies (11 atoms, 100 k-points, with a search for the band edges over many further k-points): 9 s on 16 vCPUs (AMD EPYC)."]}}